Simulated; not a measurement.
{"film": "amorphous InGaZnO₄ (cooled at 3 K/ps)", "defect": "one added H", "series": "Added H atoms in amorphous InGaZnO₄ (cooled at 3 K/ps), from site to site", "method": "Plane-wave PAW DFT in our DFT code, at the one k-point (¼, ¼, ¼) and at the film's own fixed lattice. r²SCAN found the structures, with the middle of a smooth cutoff at 330 eV in the searches and then at 540 eV. HSE06, DD-PBE0 and HISS are single points at those structures, at 510 eV. DD-PBE0 has 1/ε∞ = 0.275 of exact exchange, by the film's calculated ε∞, and HISS is a double range-separated hybrid. An even number of electrons was relaxed without spin, and then tested for a lower magnetic state in r²SCAN, but in the hybrids only at saddles with a narrow gap. \"HSE06, relaxed\" is no single point, but has each structure converged again in HSE06. At each charge DFT relaxed starting structures about the site, and for a full shell that stayed there a learned potential proposed more. The lowest form at the site was taken, which needn't be the lowest in the cell. Where hops were searched, it then settled, step by step, into any lower minimum that it reaches with its electrons kept, either over less than 0.2 eV or, if that minimum is no hop away, by a way no higher than its lowest hop. Values are for the settled form unless they say otherwise. H was searched throughout one sphere, of radius 3.5 Å about an O, so its forms lie at different places. At +1 it's a hydroxyl. At −1 it was searched as H⁻ on metal, and separately as a hydroxyl beside two electrons that metals trap within 4.2 Å of the H, and a level takes the lower of those in each method unless it says otherwise. That second search mostly began by drawing two metals together as the O between them made way. It had no learned potential, hops or settling, so how fast its form arises is unknown, and charge 0 wasn't started from it. A hop moves an O or H by over 1.5 Å to another site, or changes what an H is bonded to. It keeps any trapped electrons at every minimum and saddle on its way, and in r²SCAN has a barrier back of at least 0.15 eV. Its barrier is r²SCAN's highest saddle over the start, with no zero-point energy or correction for images. Where it has several, those within 0.1 eV of that one were tested too, and some lower ones, as where its prefactor is large. Its rate adds the waiting time over any of them that lengthens the wait by a quarter or more in some method. An untested one may still be the slowest. A rate is along that one way, and counts no time in any minimum but the start. A hop's end may fall further. A single hop may be undone, so these aren't the activation energies of diffusion. Climbing-image nudged elastic bands (NEBs) ran towards the likeliest neighbouring minima. A saddle was sought at each hump, and any that converged was relaxed down both sides, until saddles, or NEBs with no hump, joined the two ends, or a few rounds had run. The lowest hops found are given, with each sort of end in turn. Rates are from harmonic transition-state theory with quantum modes and no thermal expansion, times Skodje and Truhlar's tunnelling factor for a parabolic barrier. A prefactor is one saddle's rate divided by exp(−barrier/kT), so it includes the zero-point energy, which the barrier leaves out. Every method's rate has r²SCAN's prefactor, in which any other mode within 15 cm⁻¹ of zero counts as 15. The modes are the whole cell's, at the lower cutoff. Structures and charges are r²SCAN's. In, Ga and Zn count as bonded to O within 2.65, 2.35 and 2.5 Å, and to H within 2.45, 2.2 and 2.25. A bond to O is broken or made if it passes that by 0.15 Å on both sides. Coordinates are in Å from the O, the vacant site, the H or the middle of two H.", "film's_making": "The film is modelled by 8 cubic, periodic and stoichiometric cells of 168 atoms, with no surface and no hydrogen of their own. A learned potential cooled each from a melt, at 3 K/ps from 1,900 to 700 K, at no pressure. r²SCAN relaxed the cells to zero pressure, though a cube keeps a shear stress of about 1 GPa, and aged them: it put a vacancy (neutral, and +2) or a proton at each O, or a hydride beside each metal atom, relaxed, undid that and relaxed again, and kept any form that was over 0.04 eV lower with no O–O or metal–metal bond. A wider search can still find lower ones. A sputtered or ALD film isn't made so, and its structure may differ.", "known_errors": "At 34 sites r²SCAN's search was repeated with twice the effort and another seed. Of their 50 lowest barriers, 37 stayed within 0.05 eV. The rest moved by a median of 24%, and three several-fold, mostly as the defect began in another form. At the full cutoff and with opposite finite differences, 12 hops' r²SCAN prefactors moved by 0.08 of a decade (root mean square; 20%), but the harmonic approximation itself wasn't tested. Converged again in cells eight times as large, in r²SCAN at the lower cutoff, 61 barriers moved by 0.10 eV (root mean square; 12% of their mean), and most where the defect rearranges the film widely. Nine more had saddles whose filled level lay over r²SCAN's conduction edge or within 0.3 eV of it, and at least four of those ionised. Even with their electrons kept at the defect, the nine fell by 25% on average (17% in HSE06 at those structures), and two by over 75%. At the same structures, 31 r²SCAN barriers differed in VASP by 0.05 eV (root mean square; 6%). Against the RPA at the same structures, 36 barriers of defects with H were on average 12% lower in r²SCAN, and 7 to 8% in HSE06 and DD-PBE0, while HISS's scattered by 12%. For 24 of bare vacancies, the root mean square difference was 5% in HSE06 and DD-PBE0, 10% in r²SCAN and 14% in HISS. ", "lab_check": "We found no measurement of single hops in a film, or of H⁻'s, so only H⁺'s long-range diffusion was tested. For H⁺ in crystalline In₂O₃, HSE06's diffusivity at 450 °C was 6 times the measured one, within our bar of 30 times, but its activation energy was 44% (0.21 eV) too high, which misses our bar of 25%. In amorphous InGaZnO₄, HSE06's diffusivity (a geometric mean of eight cells) was off from four measured ones by a factor of 12 (from the logarithms' root mean square), within the bar of 30, being about 12 times too low at 100 °C and 19 times too high at 400. Its activation energy was 54% (0.44 eV) over the slope through those four, which misses the bar of 25%, and the other methods' were 46 to 68% over. The search was widened after the first comparison, in which HSE06 had a factor of 14 and 61%. The four are from one study, by way of a later paper's figure, of films rich in H whose ratio we took to be 1:1:1, and don't lie on one line: deuterium's slope up to 200 °C is 0.89 eV, and H's from 300 °C is 1.29. In crystalline ZnO, where we set no bar as measured slopes disagree, HSE06's diffusivity at 300 °C was about 85 times two measured ones, which traps may lower. Models of films' anneals and transistors' drift that were built on like calculations have missed their tests against measurements.", "cell": {"atoms": "In24 Ga24 Zn24 O96", "side_Å": 12.86, "film's_density_g/cm³": 5.88}, "site": "cell 1, site 114, an O that was chosen at random, apart from its cell's others", "charges": [{"charge": "+1", "start": {"hydrogen_is": "a hydroxyl", "hydrogen": [{"nearest_O_Å": 0.982, "next_O_Å": 1.82, "between_those_O_Å": 2.73, "nearest_O's_metals": "Ga at 1.95 Å (5 O), In at 2.12 Å (6 O)", "Bader_charge_e": 0.61}]}, "search": "20 relaxations at neighbouring places, 38 NEBs and 43 saddles", "hops": [{"hop": "the proton moves to another O", "saddles_on_the_way": 5, "at_the_highest": "H turns on its O", "H_moves_Å": [3.42], "film's_change": {"furthest_move": "Ga by 1.25 Å", "move_over_0.5_Å": "1 Ga and 1 O", "bonds_broken": "1 In–O and 2 Ga–O", "bonds_made": "1 In–O and 1 Ga–O"}, "saddle": {"its_unstable_mode_moves_most": "H", "hydrogen": [{"nearest_O_Å": 0.968, "next_O_Å": 2.13, "between_those_O_Å": 2.77, "nearest_O's_metals": "Ga at 1.86 Å (4 O), In at 2.14 Å (6 O)", "Bader_charge_e": 0.57}], "atoms_within_3.5_Å_of_the_moving_H_xyz": "H 0.00 0.00 0.00; O -0.28 -0.43 0.82; O 1.03 1.87 -0.01; Ga -0.50 -2.22 0.36; In 1.10 0.83 1.88; O 1.59 -0.73 -1.58; In 0.18 0.53 -2.39; O -1.17 -1.77 -1.33; O -1.77 0.97 -2.06; In -2.91 -0.47 -1.02; O -0.86 2.21 2.05; O 2.82 -0.64 1.41; Zn 3.18 -0.64 -0.57; Zn 0.08 3.40 0.79; O 0.84 -3.22 1.05; Zn -2.64 1.65 1.60", "imaginary_wavenumber_cm⁻¹": 194}, "end": {"hydrogen_is": "a hydroxyl", "hydrogen": [{"nearest_O_Å": 0.97, "next_O_Å": 2.14, "between_those_O_Å": 2.77, "nearest_O's_metals": "Zn at 1.98 Å (4 O), Zn at 2.13 Å (4 O), In at 2.18 Å (5 O)", "Bader_charge_e": 0.56}]}, "end_over_the_start_eV": {"r²SCAN": 0.35, "HSE06": 0.32, "DD-PBE0": 0.3, "HISS": 0.19, "HSE06, relaxed": 0.32}, "barrier_eV": {"r²SCAN": 0.72, "HSE06": 0.66, "DD-PBE0": 0.65, "HISS": 0.57, "HSE06, relaxed": 0.66}, "barrier's_range_across_methods": {"eV": 0.15, "percent_of_their_mean": 23}, "zero-point_change_eV": 0.02, "other_saddles_that_slow_it": [{"over_r²SCAN's_highest_eV": {"r²SCAN": -0.06, "HSE06": -0.03, "DD-PBE0": -0.01, "HISS": 0.03}, "imaginary_wavenumber_cm⁻¹": 672, "zero-point_change_eV": -0.09, "prefactor_THz": {"100 °C": 95.0, "250 °C": 46.0, "400 °C": 31.0}}, {"over_r²SCAN's_highest_eV": {"r²SCAN": -0.22, "HSE06": -0.08, "DD-PBE0": -0.05, "HISS": 0.09}, "imaginary_wavenumber_cm⁻¹": 92, "zero-point_change_eV": -0.02, "prefactor_THz": {"100 °C": 8.9, "250 °C": 9.2, "400 °C": 9.6}}], "rates": {"100 °C": {"prefactor_THz": 5.9, "log10_of_the_rate_per_second": {"r²SCAN": 3.0, "HSE06": 3.8, "DD-PBE0": 3.9, "HISS": 4.0, "HSE06, relaxed": 3.9}, "range_in_decades": 0.9, "H's_rate_over_D's": 1.2}, "250 °C": {"prefactor_THz": 7.5, "log10_of_the_rate_per_second": {"r²SCAN": 5.9, "HSE06": 6.4, "DD-PBE0": 6.5, "HISS": 6.5, "HSE06, relaxed": 6.5}, "range_in_decades": 0.6, "H's_rate_over_D's": 1.2}, "400 °C": {"prefactor_THz": 8.5, "log10_of_the_rate_per_second": {"r²SCAN": 7.5, "HSE06": 7.8, "DD-PBE0": 7.9, "HISS": 7.9, "HSE06, relaxed": 7.9}, "range_in_decades": 0.4, "H's_rate_over_D's": 1.2}}, "notes": ["Its rates, and H's over D's (in r²SCAN), count the other saddles given too, while the barrier and the prefactor beside them are those of r²SCAN's highest alone. A height over it is from single points at both saddles, as the search left them, with spin tested only at a narrow gap. Relaxed HSE06 takes HSE06's."]}, {"hop": "the proton moves to another O", "saddles_on_the_way": 3, "H_moves_Å": [2.79], "film's_change": {"furthest_move": "Ga by 1.20 Å", "move_over_0.5_Å": "2 Ga, 2 O and 1 Zn", "bonds_broken": "1 In–O, 3 Ga–O and 1 Zn–O", "bonds_made": "2 In–O and 3 Ga–O"}, "saddle": {"its_unstable_mode_moves_most": "H", "hydrogen": [{"nearest_O_Å": 1.207, "next_O_Å": 1.26, "between_those_O_Å": 2.45, "nearest_O's_metals": "Ga at 1.84 Å (4 O), In at 2.11 Å (5 O)", "Bader_charge_e": 0.62}], "atoms_within_3.5_Å_of_the_moving_H_xyz": "H 0.00 0.00 0.00; O 0.44 -0.99 -0.53; O -0.23 1.17 0.41; Zn -2.08 0.79 0.00; In 2.25 -0.22 0.23; O 1.93 1.00 -1.51; Zn 0.86 2.44 -0.70; O -1.22 -1.37 2.10; O 1.63 -0.87 2.15; O -2.70 -1.01 -0.51; Ga 0.28 -2.78 -0.92; Zn 0.29 2.28 2.13; In 1.01 -0.36 -3.24; Ga -2.51 -2.14 1.04; Zn 0.48 -2.28 2.58", "imaginary_wavenumber_cm⁻¹": 1058}, "end": {"hydrogen_is": "a hydroxyl", "hydrogen": [{"nearest_O_Å": 0.977, "next_O_Å": 2.25, "between_those_O_Å": 3.12, "nearest_O's_metals": "Zn at 2.00 Å (4 O), Zn at 2.06 Å (5 O), Zn at 2.11 Å (4 O)", "Bader_charge_e": 0.59}]}, "end_over_the_start_eV": {"r²SCAN": 0.58, "HSE06": 0.6, "DD-PBE0": 0.59, "HISS": 0.56, "HSE06, relaxed": 0.59}, "barrier_eV": {"r²SCAN": 0.91, "HSE06": 0.96, "DD-PBE0": 0.97, "HISS": 1.02, "HSE06, relaxed": 0.95}, "barrier's_range_across_methods": {"eV": 0.12, "percent_of_their_mean": 12}, "zero-point_change_eV": -0.12, "rates": {"100 °C": {"prefactor_THz": 340.0, "log10_of_the_rate_per_second": {"r²SCAN": 2.3, "HSE06": 1.6, "DD-PBE0": 1.4, "HISS": 0.7, "HSE06, relaxed": 1.7}, "range_in_decades": 1.6, "H's_rate_over_D's": 5.4}, "250 °C": {"prefactor_THz": 90.0, "log10_of_the_rate_per_second": {"r²SCAN": 5.2, "HSE06": 4.7, "DD-PBE0": 4.6, "HISS": 4.1, "HSE06, relaxed": 4.8}, "range_in_decades": 1.1, "H's_rate_over_D's": 3.2}, "400 °C": {"prefactor_THz": 47.0, "log10_of_the_rate_per_second": {"r²SCAN": 6.9, "HSE06": 6.5, "DD-PBE0": 6.4, "HISS": 6.0, "HSE06, relaxed": 6.5}, "range_in_decades": 0.9, "H's_rate_over_D's": 2.4}}}, {"hop": "the proton moves to another O", "saddles_on_the_way": 3, "H_moves_Å": [2.3], "film's_change": {"furthest_move": "Ga by 1.18 Å", "move_over_0.5_Å": "2 Ga, 1 Zn, 2 In and 4 O", "bonds_broken": "4 Ga–O and 2 Zn–O", "bonds_made": "3 In–O, 4 Ga–O and 1 Zn–O"}, "saddle": {"its_unstable_mode_moves_most": "H", "hydrogen": [{"nearest_O_Å": 0.999, "next_O_Å": 1.77, "between_those_O_Å": 2.69, "nearest_O's_metals": "Ga at 1.84 Å (4 O), Ga at 1.88 Å (5 O)", "Bader_charge_e": 0.66}], "atoms_within_3.5_Å_of_the_moving_H_xyz": "H 0.00 0.00 0.00; O -0.82 -0.06 0.56; O 0.78 -0.13 -1.59; O 1.85 0.29 1.07; Ga -2.11 -1.07 -0.35; Ga -0.98 0.83 2.17; Zn -1.33 1.82 -1.19; O 0.42 2.48 -0.70; In 2.34 1.01 -0.93; Zn 1.88 -1.54 1.39; O -2.24 0.11 -1.82; O -0.89 -2.38 -1.49; Ga 0.76 -1.79 -2.22; O 0.74 -3.13 1.06; O -0.31 2.53 2.33", "imaginary_wavenumber_cm⁻¹": 52}, "end": {"hydrogen_is": "a hydroxyl", "hydrogen": [{"nearest_O_Å": 1.021, "next_O_Å": 1.55, "between_those_O_Å": 2.55, "nearest_O's_metals": "Ga at 1.84 Å (4 O), Ga at 1.90 Å (5 O)", "Bader_charge_e": 0.65}]}, "end_over_the_start_eV": {"r²SCAN": 0.69, "HSE06": 0.76, "DD-PBE0": 0.77, "HISS": 0.81, "HSE06, relaxed": 0.74}, "barrier_eV": {"r²SCAN": 0.96, "HSE06": 1.04, "DD-PBE0": 1.05, "HISS": 1.1, "HSE06, relaxed": 1.02}, "barrier's_range_across_methods": {"eV": 0.14, "percent_of_their_mean": 13}, "zero-point_change_eV": -0.02, "rates": {"100 °C": {"prefactor_THz": 35.0, "log10_of_the_rate_per_second": {"r²SCAN": 0.6, "HSE06": -0.5, "DD-PBE0": -0.7, "HISS": -1.3, "HSE06, relaxed": -0.3}, "range_in_decades": 1.9, "H's_rate_over_D's": 1.2}, "250 °C": {"prefactor_THz": 33.0, "log10_of_the_rate_per_second": {"r²SCAN": 4.3, "HSE06": 3.5, "DD-PBE0": 3.4, "HISS": 3.0, "HSE06, relaxed": 3.7}, "range_in_decades": 1.3, "H's_rate_over_D's": 1.1}, "400 °C": {"prefactor_THz": 32.0, "log10_of_the_rate_per_second": {"r²SCAN": 6.3, "HSE06": 5.7, "DD-PBE0": 5.6, "HISS": 5.3, "HSE06, relaxed": 5.8}, "range_in_decades": 1.0, "H's_rate_over_D's": 1.1}}}]}, {"charge": "−1", "start": {"hydrogen_is": "H on metal", "hydrogen": [{"nearest_O_Å": 2.626, "its_metals": "Zn at 1.63 Å (3 O), In at 1.83 Å (4 O)", "Bader_charge_e": -0.42}]}, "search": "22 relaxations at neighbouring places, 18 NEBs and 24 saddles", "ionising": "It can give electrons to the conduction band, as it becomes a hydroxyl. In r²SCAN the lowest such way found has its top 1.55 eV over the start. That is only an upper bound, and has no rate, since the band lies well over its true edge at this k-point.", "hops": [{"hop": "H moves among the metals", "saddles_on_the_way": 1, "H_moves_Å": [2.2], "film's_change": {"furthest_move": "O by 1.12 Å", "move_over_0.5_Å": "2 O and 1 Ga", "bonds_broken": "1 Ga–O and 1 Zn–O", "bonds_made": "2 Zn–O"}, "saddle": {"its_unstable_mode_moves_most": "H", "hydrogen": [{"nearest_O_Å": 2.368, "its_metals": "Zn at 1.72 Å (4 O), Zn at 2.04 Å (4 O)", "Bader_charge_e": -0.46}], "atoms_within_3.5_Å_of_the_moving_H_xyz": "H 0.00 0.00 0.00; Zn -0.87 -0.41 1.42; Zn 1.51 1.14 0.77; O -2.26 0.69 -0.18; O 0.97 -0.09 2.26; Ga -1.32 1.69 -1.41; O 2.70 -0.26 -0.04; In -1.28 -2.54 -0.81; O 0.05 -1.98 -2.22; O 1.44 -2.59 0.34; O 0.33 1.89 -2.33; O 1.07 2.89 0.06; O -1.93 -2.26 1.04; In 2.05 -1.77 -1.62; In 2.61 -1.49 1.75; O -2.37 0.12 2.56", "imaginary_wavenumber_cm⁻¹": 133}, "end": {"hydrogen_is": "H on metal", "hydrogen": [{"nearest_O_Å": 2.347, "its_metals": "Ga at 1.66 Å (4 O), Zn at 1.78 Å (4 O)", "Bader_charge_e": -0.46}]}, "end_over_the_start_eV": {"r²SCAN": 0.21, "HSE06": 0.31, "DD-PBE0": 0.35, "HISS": 0.55, "HSE06, relaxed": 0.3}, "barrier_eV": {"r²SCAN": 0.64, "HSE06": 0.68, "DD-PBE0": 0.71, "HISS": 0.87, "HSE06, relaxed": 0.68}, "barrier's_range_across_methods": {"eV": 0.23, "percent_of_their_mean": 32}, "zero-point_change_eV": -0.1, "rates": {"100 °C": {"prefactor_THz": 200.0, "log10_of_the_rate_per_second": {"r²SCAN": 5.6, "HSE06": 5.1, "DD-PBE0": 4.7, "HISS": 2.5, "HSE06, relaxed": 5.2}, "range_in_decades": 3.1, "H's_rate_over_D's": 1.5}, "250 °C": {"prefactor_THz": 120.0, "log10_of_the_rate_per_second": {"r²SCAN": 7.9, "HSE06": 7.5, "DD-PBE0": 7.2, "HISS": 5.7, "HSE06, relaxed": 7.6}, "range_in_decades": 2.2, "H's_rate_over_D's": 1.3}, "400 °C": {"prefactor_THz": 91.0, "log10_of_the_rate_per_second": {"r²SCAN": 9.2, "HSE06": 8.8, "DD-PBE0": 8.7, "HISS": 7.4, "HSE06, relaxed": 8.9}, "range_in_decades": 1.7, "H's_rate_over_D's": 1.2}}}, {"hop": "from H on metal to a hydroxyl", "saddles_on_the_way": 1, "H_moves_Å": [1.67], "film's_change": {"furthest_move": "In by 0.53 Å", "move_over_0.5_Å": "1 In", "bonds_broken": "1 In–O"}, "saddle": {"its_unstable_mode_moves_most": "H", "hydrogen": [{"nearest_O_Å": 1.415, "next_O_Å": 2.64, "between_those_O_Å": 3.21, "nearest_O's_metals": "Ga at 1.87 Å (4 O), In at 2.15 Å (6 O), In at 2.33 Å (6 O)", "its_metals": "Zn at 1.91 Å (3 O), In at 2.00 Å (4 O)", "Bader_charge_e": 0.0}], "atoms_within_3.5_Å_of_the_moving_H_xyz": "H 0.00 0.00 0.00; O 1.25 -0.63 -0.19; Zn -0.99 1.19 1.12; In -1.63 -0.27 -1.13; O 0.72 2.00 1.57; Ga 1.10 -2.49 -0.23; O -0.81 -0.44 2.58; O -0.31 0.01 -2.74; In 2.44 0.52 1.18; In 1.74 0.12 -2.34; O -0.49 -2.86 0.64; O 2.40 1.73 -0.61; O -2.77 -1.40 0.18; Ga -2.13 -1.51 1.90", "imaginary_wavenumber_cm⁻¹": 1231}, "end": {"hydrogen_is": "a hydroxyl", "hydrogen": [{"nearest_O_Å": 0.984, "next_O_Å": 2.68, "between_those_O_Å": 2.87, "nearest_O's_metals": "Ga at 1.92 Å (4 O), In at 2.19 Å (6 O), In at 2.52 Å (6 O)", "Bader_charge_e": 0.52}], "trapped_electrons": {"of_the_highest_filled_level": "In with 3 O has 18% (and gains 0.72 e), Zn with 3 O has 15% (and gains 0.37 e)", "closest_of_those_metals": "In–Zn at 2.61 Å, against 3.32 in the perfect film"}}, "end_over_the_start_eV": {"r²SCAN": 0.13, "HSE06": 0.15, "DD-PBE0": 0.2, "HISS": 0.49, "HSE06, relaxed": 0.13}, "barrier_eV": {"r²SCAN": 0.78, "HSE06": 0.86, "DD-PBE0": 0.92, "HISS": 1.19, "HSE06, relaxed": 0.86}, "barrier's_range_across_methods": {"eV": 0.41, "percent_of_their_mean": 45}, "zero-point_change_eV": -0.13, "rates": {"100 °C": {"prefactor_THz": 2400.0, "log10_of_the_rate_per_second": {"HSE06": 3.7, "DD-PBE0": 3.0, "HISS": -0.7, "HSE06, relaxed": 3.8}, "range_in_decades": 4.5, "H's_rate_over_D's": 4.0}, "250 °C": {"prefactor_THz": 610.0, "log10_of_the_rate_per_second": {"HSE06": 6.5, "DD-PBE0": 5.9, "HISS": 3.3, "HSE06, relaxed": 6.5}, "range_in_decades": 3.2, "H's_rate_over_D's": 2.3}, "400 °C": {"prefactor_THz": 360.0, "log10_of_the_rate_per_second": {"HSE06": 8.1, "DD-PBE0": 7.7, "HISS": 5.6, "HSE06, relaxed": 8.1}, "range_in_decades": 2.5, "H's_rate_over_D's": 1.9}}, "notes": ["At the saddle, in r²SCAN, the highest filled level lies over the conduction edge or within 0.3 eV of it, so in a larger cell the band may take its electrons.", "At the end, in r²SCAN, the highest filled level lies over the conduction edge or within 0.3 eV of it, so in a larger cell the band may take its electrons."]}]}], "note_on_the_runs": "A run of rough relaxations has up to four, with the time of all and the steps of the longest.", "run_times": ["rough r²SCAN relaxations of a search, in our DFT code, 10 runs (169 atoms): 309 to 487 s each on 8 vCPUs (AMD EPYC).", "rough r²SCAN bands, with their saddles and descents, in our DFT code, 56 runs (169 atoms): 201 to 5,355 s each on 8 vCPUs (AMD EPYC, Intel Xeon).", "r²SCAN saddle search and single point, in our DFT code, 6 runs (169 atoms): 256 to 641 s each on 8 vCPUs (AMD EPYC, Intel Xeon).", "single points in HSE06, DD-PBE0, HISS, with the search for lower states, in our DFT code, 4 runs (169 atoms): 39 to 47 s each on one H100.", "HSE06 saddle search and single point, in our DFT code, 3 runs (169 atoms): 28 to 33 s each on one H100.", "r²SCAN relaxation and single point, in our DFT code, 5 runs (169 atoms): 179 to 284 s each on 8 vCPUs (AMD EPYC, Intel Xeon).", "HSE06 relaxation and single point, in our DFT code (169 atoms): 26 s on one H100.", "the whole cell's rough r²SCAN force constants, by finite differences, in our DFT code, 6 runs (169 atoms): 184 to 225 s each on one H100.", "single points in HSE06, DD-PBE0, HISS, with the search for lower states, in our DFT code, 6 runs (169 atoms): 37 to 111 s each on one H200.", "HSE06 relaxation and single point, in our DFT code, 4 runs (169 atoms): 21 to 31 s each on one H200.", "rough r²SCAN relaxations of a search, in our DFT code (169 atoms): 215 s on 4 vCPUs (AMD EPYC).", "HSE06 saddle search and single point, in our DFT code, 2 runs (169 atoms): 28 to 32 s each on one H200.", "the whole cell's rough r²SCAN force constants, by finite differences, in our DFT code, 3 runs (169 atoms): 172 to 181 s each on one H200.", "single points in r²SCAN, HSE06, DD-PBE0, HISS, with the search for lower states, in our DFT code, 3 runs (169 atoms): 46 to 61 s each on one H100."]}